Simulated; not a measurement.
{"formula": "Mg2HgZnS4", "space_group": "I-42m", "property": "refractive index and optical absorption", "method": {"name": "r²SCAN by independent particles, moved to HSE06's gap, without excitons, local fields, phonons or spin–orbit coupling", "program": "dft", "known_error": "In our tests on 54 crystals with direct gaps over 1.2 eV, it missed the refractive index measured below the gap by 3% on average, while Abbe numbers were about a quarter too high, and absorption near the edge was often only half the measured."}, "notes": ["The onsets share the error of HSE06's gap. In our tests on 150 semiconductors to which it gave 1 to 4 eV, HSE06 missed the measured gap by 0.3 eV on average, and was up to about 1 eV too narrow in ionic ones.", "The remaining notes are on the crystal's structure and ground state.", "The gap in r²SCAN is typically 20 to 30% too narrow, by our tests."], "values": {"refractive_index_at_long_wavelengths": 2.23, "electronic_permittivity": 4.98, "refractive_index_at_589_nm": 2.36, "refractive_index_at_589_nm_by_polarisation": {"across c": 2.38, "along c": 2.32}, "birefringence_at_long_wavelengths": 0.042, "birefringence_at_589_nm": 0.06, "abbe_number": 11, "onset_of_direct_absorption_at_1_per_μm_eV": 2.82, "onset_above_band_gap_eV": 0.03, "onset_of_direct_absorption_at_10_per_μm_eV": 3.75, "direct_absorption_at_589_nm_per_μm": 0, "efficiency_of_an_ideal_solar_cell_0.5_μm_thick_by_direct_absorption_percent": 6.7}, "structure": {"cell": {"a": 5.691, "c": 11.156}, "sites": [["Mg", "4d", 0, 0.5, 0.25], ["Hg", "2a", 0, 0, 0], ["Zn", "2b", 0, 0, 0.5], ["S", "8i", 0.2325, 0.2325, 0.3741]], "relaxed_in": "r²SCAN", "starting_structure": "a calculated one from the Alexandria database"}, "ground_state": {"method": "r²SCAN", "program": "dft", "energy_above_hull_meV_per_atom": 29, "magnetic_order": "none"}, "notes_on_the_results": {"notes": ["Every transition is moved up by 0.60 eV, which makes the least direct gap 2.79 eV, as in HSE06. That is also its band gap.", "The transition across r²SCAN's least direct gap, at Γ, is allowed: its Kane energy 2|p|²/m is 5.6 eV, as a mean over polarisations (8.4 across c and 0.00 along c). That is summed over the 2 transitions within about 0.03 eV of the lowest. Another strong transition lies only 0.07 eV higher, and isn't counted.", "The polarisations' onsets lie close together: their spread, from where one reaches 1 per μm to where all do, is 0.07 eV.", "Up to 10 eV, the mean ε₂, smoothed, has peaks of 6.6 at 4.3 eV, 8.4 at 7.4 eV and 7.9 at 8.8 eV.", "Sunlight (AM1.5G) offers 3.2 mA/cm² above the band gap of 2.79 eV, of which a film 500 nm thick on a mirror, with no reflection at its front, absorbs 2.9. With only the radiative loss of a perfect absorber with that gap, a film's efficiency would be 6.7%."]}, "run_times": {"this_property": ["HSE06 single point (8 atoms, 75 k-points): 30 s on 16 vCPUs (AMD EPYC).", "r²SCAN single point with independent-particle optics, 2 runs (8 atoms, 5×5×5 k-mesh): 11 s (1 k-point for the optics, 14 empty bands) and 62 s (35 empty bands) on 4 vCPUs (AMD EPYC).", "Together these used 13 vCPU-minutes."]}}